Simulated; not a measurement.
{"formula": "Ca2Ni3PtGe4", "space_group": "P-4m2", "property": "plasma frequency and Fermi velocity", "method": {"name": "r²SCAN", "program": "The DFT code and BoltzTraP2 26.3.1", "known_error": "In our tests on 28 metals, its plasma frequencies missed the measured ones by 13% in the median and were mostly too high, most of all in the magnets Fe and FeSn, at 1.7 and 2.6 times the measured."}, "notes": ["BoltzTraP2 interpolated the bands from 765 irreducible k-points. The sums over the Fermi surface are at 300 K, without spin–orbit coupling. The plasma frequency is Drude's, unscreened. All electrons are taken to have one mean free path λ, which isn't calculated. Correlations that make electrons heavier are left out.", "These are the figures of the magnetic order that is given, and can change much with that order."], "caution": "The crystal's structure or ground state is in some doubt; see the notes after the results.", "structure": {"cell": {"a": 4.082, "c": 9.972}, "sites": [["Ca", "2g", 0, 0.5, 0.2567], ["Ni", "1a", 0, 0, 0], ["Ni", "2g", 0, 0.5, 0.6238], ["Pt", "1b", 0.5, 0.5, 0], ["Ge", "1c", 0.5, 0.5, 0.5], ["Ge", "1d", 0, 0, 0.5], ["Ge", "2g", 0, 0.5, 0.8592]], "relaxed_in": "r²SCAN", "starting_structure": "a calculated one from the Alexandria database"}, "values": {"plasma_frequency_eV": 4.5, "rms_fermi_velocity_1e5_m_per_s": 5.57, "resistivity_times_mean_free_path_1e-16_ohm_m2": 14.2, "lowest_plasma_frequency_eV": 2.58, "highest_plasma_frequency_eV": 5.2, "resistivity_times_mean_free_path_along_best_axis_1e-16_ohm_m2": 10.5, "resistivity_times_mean_free_path_along_worst_axis_1e-16_ohm_m2": 47.4, "spin_polarisation_of_current_percent": 14}, "ground_state": {"method": "r²SCAN", "program": "dft", "energy_above_hull_meV_per_atom": 18, "magnetic_order": "ferromagnetic"}, "notes_on_the_results": {"notes": ["The plasma frequency is 5.20 eV in the ab plane and 2.58 along c, with a root mean square of 4.50.", "The resistivity times λ is 10.5 × 10⁻¹⁶ Ω m² in the ab plane and 47.4 along c, with a harmonic mean of 14.2.", "The mean plasma frequency is 3.40 eV for the majority spin and 2.95 eV for the minority spin, which add in squares. In these sums the two spins have 0.21 and 0.21 states per eV and atom, with root-mean-square velocities of 5.93 and 5.18 × 10⁵ m/s. With one relaxation time, the current's spin polarisation is 14%, in favour of the majority spin.", "The remaining notes are on the crystal's structure and ground state.", "DFT often gives a metal weak moments that the real one lacks, so this one's may not be real."]}, "run_times": {"this_property": ["r²SCAN single point with band energies, 8 runs (10 atoms, 576 k-points, spin-polarised): from 23 s (bands at 56 k-points) to 74 s (bands at 382 k-points) on 16 vCPUs (AMD EPYC), summing to 7.0 min.", "BoltzTraP2, band interpolation and Boltzmann transport, 4 runs (10 atoms, 15 bands): from 6 s (56 irreducible k-points) to 11 s (765 irreducible k-points) on 4 vCPUs (AMD EPYC), summing to 33 s.", "Together these used 1.9 vCPU-hours."]}}